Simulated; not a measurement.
{"formula": "Y2ZrZn6", "space_group": "P6/mmm", "property": "electric field gradients and quadrupole couplings", "method": {"name": "r²SCAN", "program": "dft", "known_error": "In our tests on 74 crystals, none a known magnet or with a U, 83 quadrupole couplings lay typically 10% from the measured ones, but small ones can be far off, and in four salts with nearly degenerate d orbitals Fe's Mössbauer splittings were mostly 1.6 to 3 times too large."}, "notes": ["The gradients are for atoms at rest. Vzz is the tensor's principal value of largest size. A coupling is the size of eQVzz/h, for the isotope's tabulated quadrupole moment Q (Stone, IAEA, INDC(NDS)-0833, 2021).", "The gradients are those of the magnetic state, whose order, uneven filling of the orbitals or slight distortion can give a site a gradient or an asymmetry that the structure's symmetry forbids. Where it makes a site's atoms differ, the largest is given. An NQR line leaves out the hyperfine field of that order, which would split it.", "The remaining notes are on the crystal's structure and ground state.", "r²SCAN can give a metal moments that are too large, or that the real one lacks, and can choose the wrong order."], "caution": "Some of these results are doubtful; see the notes after them.", "structure": {"cell": {"a": 7.586, "c": 3.4}, "sites": [["Y", "2c", "1/3", "2/3", 0], ["Zr", "1a", 0, 0, 0], ["Zn", "6k", 0.3277, 0, 0.5]], "relaxed_in": "r²SCAN", "starting_structure": "a calculated one from the Alexandria database"}, "values": {"sites": {"Y": {"Vzz_1e21_V_per_m2": -3.52, "asymmetry": 0.0}, "Zr": {"Vzz_1e21_V_per_m2": -7.46, "asymmetry": 0.0, "isotope": "91Zr", "quadrupole_coupling_size_MHz": 31.7, "highest_NQR_line_MHz": 9.52}, "Zn": {"Vzz_1e21_V_per_m2": 6.91, "asymmetry": 0.09, "Vzz_axis": "along c", "isotope": "67Zn", "quadrupole_coupling_size_MHz": 20.4, "highest_NQR_line_MHz": 6.11}}}, "ground_state": {"method": "r²SCAN", "program": "dft", "energy_above_hull_meV_per_atom": 35, "magnetic_order": "ferromagnetic"}, "notes_on_the_results": {"notes": ["At Y and Zr, a coarser mesh of k-points may change the gradient by up to a quarter, or by 0.04 × 10²¹ V/m² where it is small."]}, "run_times": {"this_property": ["r²SCAN single point with electric field gradients, 2 runs (9 atoms, spin-polarised): 36 s (1,539 k-points) and 56 s (2,904 k-points) on 16 vCPUs (AMD EPYC)."]}}